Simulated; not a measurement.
{"formula": "EuSe", "space_group": "Fm-3m", "property": "relaxed structure and ground state", "method": {"name": "B3LYP", "program": "our DFT code", "in_general": "The crystal is relaxed with density functional theory in our DFT code, a plane-wave PAW code, using B3LYP, a hybrid functional that was fitted to molecules, with a fifth of exact exchange, with spin. DFT starts from a learned potential's guess (PET-MAD or PET-OMat) where that lies near the starting structure, and from the starting structure too where the guess goes far. A few collinear magnetic orders are tried wherever a moment survives, and the relaxation keeps the starting symmetry unless such an order lowers it. All this is at 0 K, for perfectly ordered crystals, without zero-point energy, spin–orbit coupling, a Hubbard U or long-range dispersion forces. Here r²SCAN relaxes each crystal first and searches its magnetic orders. B3LYP then relaxes it again on a coarser k-mesh, and its energy is corrected to the usual mesh by the change that r²SCAN shows between the two. In HSE06, where we tested it, that leaves an error of about 2 meV per atom in an insulator, and up to 20 in a metal. Where both functionals give a crystal no moments and a gap of over 0.15 eV, and r²SCAN shows that the coarser mesh displaces its structure, that is corrected in the same way.", "caveats": ["With divalent europium a hybrid's gap can depend on the code. In HSE06, on the same structures of 18 such crystals, VASP's gap was 6 to about 75% narrower than that of our DFT code, with a median of 13%. The difference was mostly about 0.2 eV, so it matters most in narrow gaps. Our DFT code is probably nearer to HSE06's own result, since its all-electron and PAW gaps agreed within 3% in three such crystals, though no independent code has confirmed that."]}, "notes": ["Eu's 4f electrons are in the valence. Functionals often place such levels poorly, and we haven't tested B3LYP on them."], "caution": "Some of these results are doubtful; see the notes after them.", "values": {"volume_Å3_per_atom": 31.24, "density_g_per_cm3": 6.14, "formation_energy_eV_per_atom": -2.314, "band_gap_eV": 1.52, "least_direct_gap_eV": 1.77, "magnetic_order": "ferromagnetic", "net_spin_moment_μB_per_formula_unit": 7.0, "largest_atomic_spin_moment_μB": 6.92}, "structure": {"cell": {"a": 6.299}, "sites": [["Eu", "4a", 0, 0, 0], ["Se", "4b", 0.5, 0.5, 0.5]], "relaxed_in": "B3LYP", "starting_structure": "a measured one from the Crystallography Open Database", "before_relaxation": {"space_group": "Fm-3m", "cell": {"a": 6.191}, "sites": [["Eu", "4a", 0, 0, 0], ["Se", "4b", 0.5, 0.5, 0.5]]}}, "measured": ["Measured at an unlisted temperature: a = 6.191 Å (Wyckoff, Crystal Structures, volume 1, 1963; COD 9008634). The relaxed volume is 5.3% larger."], "notes_on_the_results": {"notes": ["Relaxed EuSe: space group Fm-3m, 2 atoms in the primitive cell, 31.24 Å³ per atom, 6.14 g/cm³", "Neighbours: Eu has 6 Se at 3.15 Å [EuSe₆ octahedron]. Se has 6 Eu at 3.15 Å.", "Formation energy: −2.314 eV per atom, from distorted bcc Eu (space group Cmme, antiferromagnetic in the lowest state that our search found in B3LYP) and trigonal Se (space group P3_121).", "Magnetism: ferromagnetic, with a net moment of 7.00 μB per formula unit (μ₀M = 1.306 T). The pairs that Se bridges at over 140° are Eu–Se–Eu at 6.30 Å (180°). The moments within atomic spheres, whose radii are about 0.4 of each atom's shortest bond and so grow with it, are Eu 6.92, Se −0.04 μB. r²SCAN searched the magnetic orders from five collinear starts, and its best with opposed spins was then relaxed in B3LYP too. In B3LYP that lies 1.4 meV per Eu above parallel spins. In r²SCAN itself, the best order with opposed spins lies 20 meV per Eu above parallel spins.", "B3LYP began from r²SCAN's result, and ran on a coarser k-mesh. r²SCAN makes this crystal a metal, unlike B3LYP, so it can't correct the energy for that mesh, which may leave it off by a few meV per atom.", "r²SCAN had relaxed the crystal to 28.69 Å³ per atom.", "Band gap (B3LYP): 1.52 eV, indirect, from Γ to X. Both edges belong to the majority spin. The least direct gap within one spin is 1.77 eV, at X. On this structure r²SCAN has no gap."]}, "run_times": {"this_calculation": ["Our DFT code, r²SCAN single point, 9 runs (spin-polarised): from 3 s (2 atoms, 6×6×6 k-mesh) to 50 s (8 atoms, 256 k-points, light settings) on 4 vCPUs (Intel Xeon), summing to 2.5 min.", "Our DFT code, r²SCAN single point, 2 runs (spin-polarised): 14 s (4 atoms, 1,728 k-points) and 32 s (8 atoms, 1,024 k-points) on 16 vCPUs (Intel Xeon).", "Our DFT code, r²SCAN relaxation, 3 runs (2 atoms, spin-polarised): from 27 s (12×12×12 k-mesh, 4 steps) to 38 s (15×15×15 k-mesh, 3 steps) on 4 vCPUs (Intel Xeon), summing to 96 s.", "Our DFT code, r²SCAN relaxation (4 atoms, 2,048 k-points, spin-polarised, 4 steps): 49 s on 16 vCPUs (Intel Xeon).", "Our DFT code, r²SCAN+U single point, 10 runs (spin-polarised): from 2 s (2 atoms, 6×6×6 k-mesh, light settings) to 19 s (8 atoms, 64 k-points, light settings) on 4 vCPUs (Intel Xeon), summing to 78 s.", "Our DFT code, B3LYP single point, 5 runs (spin-polarised): from 19 s (2 atoms, 6×6×6 k-mesh) to 11 min (4 atoms, 500 k-points) on 16 vCPUs, summing to 17 min.", "Our DFT code, PBEsol+U single point, 3 runs (spin-polarised): from 1 s to 3 s (both of those: 2 atoms, 4×4×4 k-mesh) on 4 vCPUs (Intel Xeon), summing to 6 s.", "Our DFT code, PBEsol+U search for the lowest filling of the orbitals (2 atoms, 4×4×4 k-mesh, spin-polarised, light settings): 2 s on 4 vCPUs (Intel Xeon).", "Our DFT code, B3LYP relaxation, 2 runs (spin-polarised, 5 steps): 5.5 min (2 atoms, 10×10×10 k-mesh) and 12 min (4 atoms, 500 k-points) on 16 vCPUs.", "Our DFT code, r²SCAN single point with band energies, 4 runs (2 atoms, 15×15×15 k-mesh, spin-polarised): from 17 s (bands at 10 k-points) to 70 s (bands at 8 k-points) on 4 vCPUs (Intel Xeon), summing to 2.2 min.", "Our DFT code, B3LYP single point with band energies (2 atoms, 6×6×6 k-mesh, bands at 2 k-points, spin-polarised): 26 s on 16 vCPUs (Intel Xeon).", "Together these used 10 vCPU-hours."]}}